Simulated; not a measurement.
{"formula": "SrAl2TeO6", "space_group": "C2/c", "property": "Bader charges", "method": {"name": "r²SCAN, with Bader's analysis of the density", "program": "our DFT code", "known_error": "In our tests on over 100 crystals, our DFT code's and VASP's mean charges of an element differed by 0.01 e in the median, and by about 0.3 e at most, in perchlorates, where our DFT code's match a calculation with all the electrons."}, "notes": ["Sites are numbered by element in the order of the structure's list, and are given only where an element's atoms differ by 0.05 e or more.", "A Bader charge is not an oxidation state: in a salt it's usually smaller, and in an alloy it also counts how the atoms share the space.", "Our own script averages the atoms' charges, and gives any maximum of the density on a bond between two like atoms of a non-metal or metalloid to those atoms.", "The values leave out spin–orbit coupling.", "The remaining notes are on the crystal's structure and ground state.", "The gap in r²SCAN is typically 20 to 30% too narrow, by our tests."], "values": {"mean_charges_e": {"Sr": 1.65, "Al": 2.56, "Te": 2.45, "O": -1.54}, "charges_of_unlike_sites_e": {"O1": -1.44, "O2": -1.49, "O3": -1.69}, "mean_basin_volumes_Å3": {"Sr": 16.2, "Al": 3.6, "Te": 16.7, "O": 16.5}}, "structure": {"cell": {"a": 10.398, "b": 9.767, "c": 5.727, "beta": 106.48}, "sites": [["Sr", "4e", 0, 0.158, 0.25], ["Al", "8f", 0.2162, 0.0935, 0.7994], ["Te", "4e", 0, 0.6308, 0.25], ["O", "8f", 0.115, 0.2388, 0.6688], ["O", "8f", 0.1169, 0.3524, 0.1063], ["O", "8f", 0.1682, 0.0147, 0.0392]], "relaxed_in": "r²SCAN", "starting_structure": "a calculated one from the Alexandria database"}, "ground_state": {"method": "r²SCAN", "program": "our DFT code", "energy_above_hull_meV_per_atom": 50, "magnetic_order": "none"}, "run_times": {"this_property": ["Our DFT code, r²SCAN single point with Bader charges (20 atoms, 144 k-points): 13 s on 16 vCPUs (AMD EPYC)."]}}